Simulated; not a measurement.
{"formula": "NaSn2", "space_group": "C2/m", "property": "relaxed structure and formation energy", "method": {"name": "r²SCAN", "program": "dft", "known_error": "On alloys and other crystals with few anions or none in our tests, it missed measured formation enthalpies by 0.05 eV per atom and volumes by 1.5% on average. Its competing phases and elements may have used any of our builds. Put on one zero, their energies agreed within 0.13 meV per atom in nine of ten, but about one magnetic run in fifty ended in another state."}, "notes": ["A learned potential took the relaxation's first steps, and DFT finished it. No distortion of lower symmetry was looked for, except any that an order of spins or orbitals brings, so the crystal may be unstable against one.", "The values with spin–orbit coupling rest on a further run, with no atom moved. All the others leave it out.", "The hull is built from a list of measured and predicted phases of these elements, in the same method. Most of those were relaxed by a learned potential and then loosely by DFT, which in a few left the potential's cell as it was.", "A label such as Na1 counts that element's sites, in the structure's order.", "The formation energy is relative to bcc Na and grey Sn.", "Our list of phases has no other structure of this formula, so none was compared."], "caution": "Some of these results are doubtful; see the notes after them.", "structure": {"cell": {"a": 13.569, "b": 6.935, "c": 15.448, "beta": 102.61}, "sites": [["Na", "4g", 0, 0.2503, 0], ["Na", "4i", 0.1233, 0, 0.4366], ["Na", "4i", 0.2283, 0, 0.9113], ["Na", "4i", 0.415, 0, 0.583], ["Sn", "4i", 0.1735, 0, 0.1149], ["Sn", "4i", 0.3841, 0, 0.1157], ["Sn", "8j", 0.0448, 0.2136, 0.7468], ["Sn", "8j", 0.1534, 0.2855, 0.6064], ["Sn", "8j", 0.1695, 0.2843, 0.2528]], "relaxed_in": "r²SCAN", "before_relaxation": {"source": "a measured one from the Crystallography Open Database", "space_group": "C2/m", "cell": {"a": 13.392, "b": 6.854, "c": 15.489, "beta": 102.53}, "sites": [["Na", "4g", 0, 0.2492, 0], ["Na", "4i", 0.1147, 0, 0.436], ["Na", "4i", 0.2282, 0, 0.9133], ["Na", "4i", 0.4047, 0, 0.581], ["Sn", "4i", 0.1736, 0, 0.116], ["Sn", "4i", 0.3853, 0, 0.1167], ["Sn", "8j", 0.0445, 0.2152, 0.7471], ["Sn", "8j", 0.1521, 0.283, 0.6068], ["Sn", "8j", 0.171, 0.2831, 0.2523]]}}, "values": {"formation_energy_eV_per_atom": -0.187, "energy_above_hull_meV_per_atom": 12, "cohesive_energy_eV_per_atom": 2.72, "band_gap_eV": 0.08, "gap_is_direct": false, "least_direct_gap_eV": 0.36, "density_g_per_cm3": 4.88, "volume_Å3_per_atom": 29.55, "magnetic_order": "none", "formation_energy_with_spin_orbit_eV_per_atom": -0.187, "band_gap_with_spin_orbit_eV": 0.09, "least_direct_gap_with_spin_orbit_eV": 0.34, "dimensions_of_bonding": 3, "is_polar": false, "nearest_neighbours_Å": {"Sn–Sn": 2.86, "Na–Sn": 3.14}, "neighbours": {"Na1": "4 Sn at 3.14 Å and 6 Na (2 at 3.46 to 3.47 and 4 at 4.03 to 4.04 Å)", "Na2": "8 Sn at 3.24 to 3.62 Å and 4 Na (2 at 3.51, 1 at 4.11 and 1 at 4.23 Å) [2 more Sn at 4.17 Å]", "Na3": "10 Sn (2 at 3.39, 4 at 3.48 and 4 at 3.77 Å) and 4 Na (2 at 4.03 and 2 at 4.04 Å)", "Na4": "8 Sn at 3.23 to 3.51 Å and 4 Na (2 at 3.51, 1 at 3.80 and 1 at 4.11 Å) [2 more Sn at 4.15 Å]", "Sn1 and Sn2": "3 Sn at 2.86 to 2.91 Å and 5 Na at 3.14 to 3.77 Å", "Sn3 and Sn5": "4 Sn at 2.91 to 2.99 Å and 3 Na at 3.36 to 3.62 Å [1 more Na at 4.08 to 4.10 Å]", "Sn4": "3 Sn (1 at 2.91, 1 at 2.92 and 1 at 2.97 Å) and 4 Na at 3.23 to 3.57 Å [2 more Na at 4.15 to 4.17 Å]"}, "lowest_mixture_of_other_formulas": [{"formula": "Na7Sn12", "space_group": "P-1", "share_of_atoms": 0.905, "formation_energy_eV_per_atom": -0.22, "structure_is_from": "the Materials Project"}, {"formula": "Sn", "share_of_atoms": 0.095}], "energy_above_that_mixture_meV_per_atom": 12}, "measured": ["Measured at 150 K: a = 13.392 Å, b = 6.854 Å, c = 15.489 Å and β = 102.53° (Dubois et al., Inorganic Chemistry, 2004; COD 4308468). The relaxed volume is 2.2% larger. In the measured cell, the relaxed fractional coordinates put every atom within 0.14 Å of its measured place.", "Measured: formation enthalpy -0.2168 eV/atom (298 K, acid solution calorimetry).", "Measured: formation enthalpy -62.75 kJ/mol (298 K, acid solution calorimetry).", "Measured: volume 28.91 Å³/atom (150 K, diffraction)."], "notes_on_the_results": {"notes": ["With a gap as narrow as this crystal's, r²SCAN can put the wrong valley lowest, as it does in Ge.", "The relaxed crystal is itself among the listed phases, one from the Materials Project, and the Materials Project or the COD lists a sample in its space group.", "No moments survive from a start with parallel spins.", "The band gap is indirect, from a point near k = (0.04, 0, −0.25) to the zone-boundary point k = (1, 0, 0). The least direct gap lies at a point near k = (0.21, 0.34, −0.3). Here k is in the reciprocal axes of the conventional cell.", "Spin–orbit coupling changes the gap by at most a third, and on average narrows the direct gaps by under a third of the least one, so the bands are taken not to be inverted by it. Its band edges weren't searched for again with spin–orbit coupling, so its gap with that may be too wide.", "In r²SCAN, a gap as narrow as this crystal's is often half the real one, or less."]}, "run_times": {"relaxation_and_ground_state": ["The learned potential PET-MAD, first guess at the structure, which DFT may not use (24 atoms): 10 s on 4 vCPUs (Intel Xeon).", "r²SCAN single point, 3 runs (24 atoms): from 10 s (24 k-points, spin-polarised, light settings) to 15 s (60 k-points) on 16 vCPUs (AMD EPYC), summing to 38 s.", "r²SCAN single point, 2 runs (24 atoms, 24 k-points): 17 s (light settings) and 18 s on 4 vCPUs (AMD EPYC).", "r²SCAN relaxation (24 atoms, 30 k-points, 7 steps): 20 s on 16 vCPUs (AMD EPYC).", "r²SCAN single point with band energies, 6 runs (24 atoms, 36 k-points): from 14 s (bands at 15 k-points) to 32 s (bands at 55 k-points) on 16 vCPUs (AMD EPYC), summing to 2.2 min.", "r²SCAN+SOC single point with band energies (24 atoms, 24 k-points, bands at 13 k-points): 28 s on 16 vCPUs (AMD EPYC).", "Together these used 62 vCPU-minutes."]}}